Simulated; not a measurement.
{"formula": "SrZrP2", "space_group": "R-3m", "property": "surface energy and work function", "of": {"face": "(1 0 -1 1)", "termination": "half a plane of Sr, with P at 0.80 Å beneath it as cut"}, "method": {"name": "r²SCAN on a slab", "program": "dft", "known_error": "In our r²SCAN tests, work functions were 0.2 eV too low on average and up to 0.7 (37 faces of 16 crystals), and five elements' mean surface energies within 21% of measurement; compounds' are untested."}, "notes": ["Those differ slightly, which adds to the error of any difference between the runs, and can by itself fail a check.", "The surface stress is rough: in our test on one face of a metal, it went from 0.8 to 1.9 N/m with the mesh and the thickness.", "The cut leaves half of one plane on each side, and a face that ends in a whole plane can have very different values.", "The cut breaks 10.9 Sr–P (3.02 Å) and 7.3 Zr–P (2.70 Å) bonds per nm², for the two new faces together.", "The slab is bare and stoichiometric. A learned potential (PET-OMat) chose its cut and starting positions, from which r²SCAN relaxed it. A reconstruction may have been missed, and no other thickness was tried."], "values": {"surface_energy_J_per_m2": 1.02, "work_function_eV": 2.98, "tensile_surface_stress_averaged_over_directions_N_per_m": 0.5, "outer_atoms_move_out_from_slab_middle_A": {"Sr": 0.04}}, "structure": {"cell": {"a": 3.936, "c": 20.681}, "sites": [["Sr", "3a", 0, 0, 0], ["Zr", "3b", 0, 0, 0.5], ["P", "6c", 0, 0, 0.2369]], "relaxed_in": "r²SCAN", "starting_structure": "a calculated one, made by putting other elements into a structure from the Materials Project or the Crystallography Open Database and relaxing it with the learned potential PET-OMat", "slab": {"atoms": 40, "thickness_A": 16.8, "surface_cell": {"a": 7.26, "b": 7.87, "gamma": 74.3}}}, "ground_state": {"method": "r²SCAN", "program": "dft", "energy_above_hull_meV_per_atom": 0, "magnetic_order": "none"}, "notes_on_the_results": {"notes": ["Another cut of this face gives 1.12 J/m², as the mean of its two sides."]}, "run_times": {"this_property": ["The learned potential PET-OMat, first guess at the structure, which DFT may not use (4 atoms): 8 s on 4 vCPUs (Intel Xeon).", "The learned potential PET-OMat, screening and relaxations of candidate slabs, 3 runs (at most 112 atoms): from 32 s (1 face) to 2.8 min (13 faces) on 16 vCPUs (AMD EPYC), summing to 4.6 min.", "r²SCAN relaxation in a fixed cell (20 atoms, 50 k-points, cell with vacuum, 4 steps): 75 s on 4 vCPUs (Intel Xeon Platinum 8488C).", "r²SCAN single point, 2 runs: 23 s (4 atoms, 2,254 k-points) and 62 s (20 atoms, 98 k-points, cell with vacuum) on 4 vCPUs.", "r²SCAN relaxation in a fixed cell, 3 runs (cell with vacuum): from 29 s (16 atoms, 60 k-points, 5 steps) to 1.8 min (40 atoms, 25 k-points, 7 steps) on 16 vCPUs, summing to 2.8 min.", "r²SCAN single point, 4 runs: from 29 s (8 atoms, 1,120 k-points) to 47 s (40 atoms, 56 k-points, cell with vacuum) on 16 vCPUs, summing to 2.5 min.", "r²SCAN single point (16 atoms, 112 k-points, cell with vacuum): 17 s on 16 vCPUs (AMD EPYC).", "Together these used 2.9 vCPU-hours.", "These runs were for 4 cuts of its faces together."]}}